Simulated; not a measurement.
{"formula": "Rh5Pt3", "space_group": "P4/mmm", "property": "electric field gradients and quadrupole couplings", "method": {"name": "r²SCAN", "program": "dft", "known_error": "These runs use the DFT code's usual PAW data, as the ground state did."}, "notes": ["The gradients are for atoms at rest. Vzz is the tensor's principal value of largest size. A site's number counts its element's sites in the structure's order.", "Spin–orbit coupling is left out, which can move the gradients at and beside Pt. In our tests it moved some heavy elements' by next to nothing, and Bi's in Bi₂Se₃ by over half.", "The gradients are those of the magnetic state, whose order, uneven filling of the orbitals or slight distortion can give a site a gradient or an asymmetry that the structure's symmetry forbids. Where it makes a site's atoms differ, the largest is given.", "The remaining notes are on the crystal's structure and ground state.", "The magnetic orders were compared without spin–orbit coupling, which is strong on Rh, and can change which is lowest.", "r²SCAN can give a metal moments that are too large, or that the real one lacks, and can choose the wrong order."], "caution": "Some of these results are doubtful; see the notes after them.", "values": {"sites": {"Rh1": {"Vzz_1e21_V_per_m2": -0.76, "asymmetry": 0.0}, "Rh2": {"Vzz_1e21_V_per_m2": -0.64, "asymmetry": 0.0}, "Rh3": {"Vzz_1e21_V_per_m2": -0.62, "asymmetry": 0.0}, "Pt1": {"Vzz_1e21_V_per_m2": 1.35, "asymmetry": 0.0, "Vzz_axis": "along c"}, "Pt2": {"Vzz_1e21_V_per_m2": 1.29, "asymmetry": 0.0, "Vzz_axis": "along c"}}}, "structure": {"cell": {"a": 2.721, "c": 15.476}, "sites": [["Rh", "1a", 0, 0, 0], ["Rh", "2g", 0, 0, 0.2541], ["Rh", "2h", 0.5, 0.5, 0.372], ["Pt", "1b", 0, 0, 0.5], ["Pt", "2h", 0.5, 0.5, 0.1266]], "relaxed_in": "r²SCAN", "starting_structure": "a calculated one from the Alexandria database"}, "ground_state": {"method": "r²SCAN", "program": "dft", "energy_above_hull_meV_per_atom": 4, "magnetic_order": "ferromagnetic", "kind_of_order_is_decided_in_this_method": false}, "notes_on_the_results": {"notes": ["At Pt1, a coarser mesh of k-points changes the gradient by 12%.", "By Löwdin's projections in the DFT code, Pt1's d orbitals hold 8.88 electrons, and dxy + dx²−y² − (dxz + dyz)/2 − dz² is −0.02, with z along the axis of Vzz; Pt2's d orbitals hold 8.87 electrons, and dxy + dx²−y² − (dxz + dyz)/2 − dz² is −0.01, with z along the axis of Vzz. These counts move charge from anions to cations, so they compare only between sites with like neighbours, and to about 0.03 electron. A positive imbalance makes Vzz more positive, but uneven p orbitals, which aren't counted, often outweigh it.", "The gradient at Pt1 and Pt2 is what is left of large parts that cancel.", "At Rh1, Rh2 and Rh3, a coarser mesh of k-points may change the gradient by up to a quarter, or by 0.04 × 10²¹ V/m² where it is small.", "We haven't compared a gradient at Pt1 and Pt2 with measurement, so the known error doesn't cover it.", "The remaining notes are on the crystal's structure and ground state.", "The magnetic order is undecided, since the lowest states are too close to rank with confidence.", "Spin–orbit coupling takes the ground state's largest spin moment from 0.74 to 0.50 μB."]}, "run_times": {"this_property": ["r²SCAN single point with electric field gradients (8 atoms, 3,528 k-points, spin-polarised): 79 s on 16 vCPUs (Intel Xeon).", "r²SCAN single point with electric field gradients on a coarser k-mesh as a check (8 atoms, 1,734 k-points, spin-polarised): 2.3 min on 4 vCPUs (Intel Xeon).", "r²SCAN single point (8 atoms, 784 k-points, spin-polarised): 2.3 min on 4 vCPUs (AMD EPYC).", "Together these used 39 vCPU-minutes."]}}